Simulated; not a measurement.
{"formula": "K2PbBe2F8", "space_group": "R-3m", "property": "quasiparticle band gap", "method": {"name": "G₀W₀ from r²SCAN, without phonons or spin–orbit coupling, but for the values that name the coupling", "program": "dft", "known_error": "In our tests on nine simple compounds of Tl, Pb or Bi, G₀W₀ from r²SCAN was 0.3 eV too wide on average with spin–orbit coupling."}, "notes": ["For the gap with spin–orbit coupling, each band edge is moved as the coupling moves it in r²SCAN.", "Excitons absorb light below this gap: in our calculations on halides by 0.1 eV in a network with a narrow gap, as in PbI₂, and by 0.5 to 2.3 eV where the gap is wide or the complexes are separate, as in NaCl, LiF and Cs₂TiBr₆.", "The DFT code gives the quasiparticle levels, and our own scripts extrapolate them in plane waves and k-points and interpolate them onto a denser mesh of k-points.", "Coordinates of k are in the reciprocal axes of the conventional cell."], "caution": "Some of these results are doubtful; see the notes after them.", "values": {"band_gap_eV": 9.44, "gap_type": "indirect, but nearly direct", "valence_top_at": "zone-boundary point k = (0, 0.5, 1)", "conduction_bottom_at": "zone-boundary point k = (0.5, 0, 0.5)", "least_direct_gap_eV": 9.54, "least_direct_gap_at": "zone-boundary point k = (0.5, 0, 0.5)", "numerical_error_eV": 0.13, "quasiparticle_weight_at_valence_top": 0.83, "quasiparticle_weight_at_conduction_bottom": 0.87, "gap_between_the_same_states_in_r²SCAN_eV": 6.15, "gap_between_the_same_states_with_bare_exchange_eV": 15.2, "band_gap_with_spin_orbit_eV": 8.75, "least_direct_gap_with_spin_orbit_eV": 8.85}, "structure": {"cell": {"a": 5.401, "c": 20.465}, "sites": [["K", "6c", 0, 0, 0.2025], ["Pb", "3a", 0, 0, 0], ["Be", "6c", 0, 0, 0.403], ["F", "6c", 0, 0, 0.3279], ["F", "18h", 0.1566, 0.8434, 0.5717]], "relaxed_in": "r²SCAN", "starting_structure": "a measured one from the Crystallography Open Database"}, "ground_state": {"method": "r²SCAN", "program": "dft", "energy_above_hull_meV_per_atom": 0, "band_gap_eV": 6.14, "band_gap_with_spin_orbit_eV": 5.45, "magnetic_order": "none"}, "notes_on_the_results": {"notes": ["In r²SCAN the valence-band top is at a point near k = (0.25, 0.37, 1), where G₀W₀'s band is too near its own top to tell which is higher.", "On 32 k-points, with the screening and the empty bands cut off at 100 eV, G₀W₀'s gap is an unconverged 8.95 eV. Extrapolating the mesh, from 16 and 32 points, changes that by 0.00 eV. Extrapolating the basis, by runs with harder PAW files and cutoffs of up to 260 eV on a coarser mesh, and by a remainder that is fitted to higher cutoffs in small cells, changes it by +0.50 eV. The numerical error is about ±0.13 eV, mostly from the basis.", "Leaving out phonons usually makes so wide a gap wider than the real one, but G₀W₀ itself can fall short here, and the two errors then partly cancel: against measured gaps with the phonons' narrowing removed, G₀W₀ from r²SCAN was 0.3 eV too narrow in MgO and 0.9 in LiF."]}, "run_times": {"this_property": ["G₀W₀@r²SCAN quasiparticle energies with their ground state, 6 runs (13 atoms): from 8 s (4 k-points, 437 bands, 100 eV screening cutoff) to 53 s (4 k-points, 1,692 bands, 260 eV screening cutoff) on 4 vCPUs (Intel Xeon), summing to 2.7 min.", "r²SCAN single point with band energies, 2 runs (13 atoms, 108 k-points): 8 s (bands at 2 k-points) and 9 s (bands at 1 k-point) on 4 vCPUs (Intel Xeon).", "r²SCAN+SOC single point with band energies (13 atoms, 108 k-points, with a search for the band edges over many further k-points): 9 s on 16 vCPUs (Intel Xeon).", "Together these used 14 vCPU-minutes."]}}